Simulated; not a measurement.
{"formula": "Tl2Co(H2P2O7)2·2H2O", "space_group": "P-1", "property": "electric field gradients and quadrupole couplings", "method": {"name": "r²SCAN+U (U = 2.3 eV on Co)", "program": "dft", "known_error": "In our tests on 74 crystals, none a known magnet or with a U, 83 quadrupole couplings lay typically 10% from the measured ones, but small ones can be far off, and in four salts with nearly degenerate d orbitals Fe's Mössbauer splittings were mostly 1.6 to 3 times too large."}, "notes": ["The gradients are for atoms at rest. Vzz is the tensor's principal value of largest size. A coupling is the size of eQVzz/h, for the isotope's tabulated quadrupole moment Q (Stone, IAEA, INDC(NDS)-0833, 2021). A site's number counts its element's sites in the structure's order.", "Spin–orbit coupling is left out, which can move the gradients at and beside Tl. In our tests it moved some heavy elements' by next to nothing, and Bi's in Bi₂Se₃ by over half.", "We haven't compared a gradient at Tl with measurement, so the known error doesn't cover it.", "The gradients are those of the magnetic state, whose order, uneven filling of the orbitals or slight distortion can give a site a gradient or an asymmetry that the structure's symmetry forbids. Where it makes a site's atoms differ, the largest is given. An NQR line leaves out the hyperfine field of that order, which would split it.", "Our tests had no ²H. Where water or a CH₃, NH₃ or NH₄ group turns, a measured coupling is an average, and can be far smaller.", "The remaining notes are on the crystal's structure and ground state.", "In our tests on oxides, the gap in r²SCAN with a U missed measured ones by 0.5 eV on average, and was about as often too wide as too narrow.", "r²SCAN+U can choose the wrong magnetic order, or give one to a crystal that really has none."], "caution": "Some of these results are doubtful; see the notes after them.", "values": {"sites": {"Tl": {"Vzz_1e21_V_per_m2": -7.56, "asymmetry": 0.36}, "Co": {"Vzz_1e21_V_per_m2": 9.38, "asymmetry": 0.72, "Vzz_axis": "at 62° to its shortest bond (to O)", "isotope": "59Co", "quadrupole_coupling_size_MHz": 95.3, "highest_NQR_line_MHz": 19.3}, "H1": {"Vzz_1e21_V_per_m2": 3.29, "asymmetry": 0.13, "isotope": "2H", "quadrupole_coupling_size_MHz": 0.227, "highest_NQR_line_MHz": 0.177}, "H2": {"Vzz_1e21_V_per_m2": 3.31, "asymmetry": 0.13, "isotope": "2H", "quadrupole_coupling_size_MHz": 0.229, "highest_NQR_line_MHz": 0.179}, "H3": {"Vzz_1e21_V_per_m2": 1.93, "asymmetry": 0.18, "isotope": "2H", "quadrupole_coupling_size_MHz": 0.134, "highest_NQR_line_MHz": 0.106}, "H4": {"Vzz_1e21_V_per_m2": 2.1, "asymmetry": 0.15, "isotope": "2H", "quadrupole_coupling_size_MHz": 0.145, "highest_NQR_line_MHz": 0.114}, "P1": {"Vzz_1e21_V_per_m2": 5.25, "asymmetry": 1.0}, "P2": {"Vzz_1e21_V_per_m2": 5.47, "asymmetry": 0.73}, "O1": {"Vzz_1e21_V_per_m2": -12.7, "asymmetry": 0.75, "isotope": "17O", "quadrupole_coupling_size_MHz": 7.87, "highest_NQR_line_MHz": 2.17}, "O2": {"Vzz_1e21_V_per_m2": 12.6, "asymmetry": 0.57, "isotope": "17O", "quadrupole_coupling_size_MHz": 7.79, "highest_NQR_line_MHz": 2.21}, "O3": {"Vzz_1e21_V_per_m2": 8.33, "asymmetry": 0.28, "isotope": "17O", "quadrupole_coupling_size_MHz": 5.16, "highest_NQR_line_MHz": 1.52}, "O4": {"Vzz_1e21_V_per_m2": 8.29, "asymmetry": 0.23, "isotope": "17O", "quadrupole_coupling_size_MHz": 5.13, "highest_NQR_line_MHz": 1.52}, "O5": {"Vzz_1e21_V_per_m2": 10.7, "asymmetry": 0.8, "isotope": "17O", "quadrupole_coupling_size_MHz": 6.65, "highest_NQR_line_MHz": 1.82}, "O6": {"Vzz_1e21_V_per_m2": 8.28, "asymmetry": 0.32, "isotope": "17O", "quadrupole_coupling_size_MHz": 5.12, "highest_NQR_line_MHz": 1.51}, "O7": {"Vzz_1e21_V_per_m2": 8.44, "asymmetry": 0.48, "isotope": "17O", "quadrupole_coupling_size_MHz": 5.22, "highest_NQR_line_MHz": 1.5}, "O8": {"Vzz_1e21_V_per_m2": 11.3, "asymmetry": 0.83, "isotope": "17O", "quadrupole_coupling_size_MHz": 6.99, "highest_NQR_line_MHz": 1.9}}}, "structure": {"cell": {"a": 6.944, "b": 7.432, "c": 7.662, "alpha": 80.66, "beta": 72.16, "gamma": 84.79}, "sites": [["Tl", "2i", 0.3929, 0.7733, 0.1981], ["Co", "1a", 0, 0, 0], ["H", "2i", 0.1226, 0.1844, 0.6484], ["H", "2i", 0.1103, 0.3205, 0.7906], ["H", "2i", 0.2359, 0.4568, 0.0374], ["H", "2i", 0.4381, 0.234, 0.4196], ["P", "2i", 0.1634, 0.228, 0.2615], ["P", "2i", 0.2511, 0.6929, 0.7448], ["O", "2i", 0.0516, 0.2113, 0.7742], ["O", "2i", 0.0753, 0.738, 0.6444], ["O", "2i", 0.194, 0.1054, 0.1158], ["O", "2i", 0.2475, 0.1573, 0.4193], ["O", "2i", 0.2505, 0.4192, 0.1682], ["O", "2i", 0.226, 0.4991, 0.8429], ["O", "2i", 0.2451, 0.8347, 0.866], ["O", "2i", 0.4395, 0.7063, 0.5701]], "relaxed_in": "r²SCAN+U (U = 2.3 eV on Co)", "starting_structure": "a calculated one from the Materials Project"}, "ground_state": {"method": "r²SCAN+U", "program": "dft", "energy_above_hull_meV_per_atom": 0, "magnetic_order": "ferromagnetic", "kind_of_order_is_decided_in_this_method": false}, "notes_on_the_results": {"notes": ["By Löwdin's projections, Co's d orbitals hold 7.20 electrons, and dxy + dx²−y² − (dxz + dyz)/2 − dz² is +0.34, with z along the axis of Vzz. These counts move charge from anions to cations, so they compare only between sites with like neighbours, and to about 0.03 electron. A positive imbalance makes Vzz more positive, but uneven p orbitals, which aren't counted, often outweigh it.", "Where the asymmetry is near 1, Vzz's sign and axis say little.", "The remaining notes are on the crystal's structure and ground state.", "The magnetic order is undecided, since the lowest states are too close to rank with confidence.", "The electrons with a U may settle in several states, and this is the lowest that a search found in this cell."]}, "run_times": {"this_property": ["r²SCAN+U single point with electric field gradients (31 atoms, 120 k-points, spin-polarised): 90 s on 16 vCPUs (AMD EPYC).", "r²SCAN+U single point (31 atoms, 120 k-points, spin-polarised): 1.7 min on 16 vCPUs (AMD EPYC).", "Together these used 51 vCPU-minutes."]}}